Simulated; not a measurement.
{"formula": "Al3O3N", "space_group": "R-3m", "property": "orbital make-up of the electronic states", "method": {"name": "r²SCAN, with Löwdin's projections of the states", "program": "our DFT code", "known_error": "In our tests on 61 crystals, our DFT code and VASP agreed within 0.05 eV on a centre and 1 point on a share nine times in ten, but another choice of orbitals often changes a share by 10 to 60% of itself, and typically moves a centre by 0.1 eV, or by 0.3 for an early metal's d and 0.7 for a metal's p."}, "notes": ["Our DFT code projects the states on free atoms' orbitals, made orthogonal by Löwdin's method, and our own script averages over energy, so counts and shares are approximate.", "A shell's centre is the mean energy of the middle 80% of its filled states, over all its element's atoms, and its marks are the means around their 10% and 90% points. Its count includes its share of the bonds, so a formally empty shell has one too.", "What a shell has below the lowest energy that is counted, as in the 2s bands of N, O and F, is left out, so its count can be short.", "Energies are from the valence-band top, and states are counted down to −12 eV. A shell may have gaps between its marks, so its centre is a mean and needn't be a level. Weight in a distant band can pull a mark far out, and the centre too.", "The shares of the highest filled and the lowest empty state are means over any states that are degenerate with them. Those within 0.3 eV can differ, since a flatter band nearby can outweigh that state.", "The remaining notes are on the crystal's structure and ground state.", "The gap in r²SCAN is typically 20 to 30% too narrow, by our tests."], "caution": "Some of these results are doubtful; see the notes after them.", "values": {"filled_shells": {"Al 3p": {"electrons_per_atom": 0.7, "centre_eV": -4.3, "lower_mark_eV": -6.7, "upper_mark_eV": -1.0}, "O 2p": {"electrons_per_atom": 5.2, "centre_eV": -4.17, "lower_mark_eV": -6.6, "upper_mark_eV": -1.9}, "N 2p": {"electrons_per_atom": 4.7, "centre_eV": -1.37, "lower_mark_eV": -5.1, "upper_mark_eV": -0.3}}, "shares_within_0.3_eV_of_the_valence_band_top_percent": {"N 2p": 65, "O 2p": 27, "Al 3p": 5, "the rest": 3}, "shares_within_0.3_eV_of_the_conduction_band_bottom_percent": {"Al 3p": 13, "O 2p": 2, "N 2p": 1, "the rest": 84}, "shares_of_the_highest_filled_state_percent": {"N 2p": 69, "O 2p": 26, "the rest": 5}, "shares_of_the_lowest_empty_state_percent": {"Al 3p": 8, "the rest": 92}}, "structure": {"cell": {"a": 5.617, "c": 13.954}, "sites": [["Al", "3a", 0, 0, 0], ["Al", "6c", 0, 0, 0.3675], ["Al", "9d", 0.5, 0, 0.5], ["O", "18h", 0.1579, 0.8421, 0.0826], ["N", "6c", 0, 0, 0.2376]], "relaxed_in": "r²SCAN", "starting_structure": "a calculated one from the Materials Project"}, "ground_state": {"method": "r²SCAN", "program": "our DFT code", "energy_above_hull_meV_per_atom": 57, "magnetic_order": "none"}, "notes_on_the_results": {"notes": ["The rest of the states lies in shells that aren't named, such as most elements' outer s, or in no orbital, as between the atoms. At the conduction-band bottom it is so large that the named shells are a poor description."]}, "run_times": {"this_property": ["Our DFT code, r²SCAN single point with density of states (14 atoms, 6×6×6 k-mesh, 12×12×12 k-mesh for the density of states): 8 s on 16 vCPUs (AMD EPYC)."]}}